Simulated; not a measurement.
{"material": "amorphous Zr₅₀Bi₃₀Ti₂₀ oxide", "nominal_atomic_percent": {"Bi": 10.53, "O": 64.91, "Ti": 7.02, "Zr": 17.54}, "how_its_cells_were_made": "The learned potential PET-MAD-S 1.6 cooled 6 melts of about 98 atoms (starting temperature 3800 to 4300 K) at 83 to 94 K/ps, with its pressure corrected to DFT's, to 45% of their starting temperature, and then to 300 K in a few ps. VASP, in r²SCAN+rVV10 without spin, then relaxed each glass's atoms and volume at 0 K. Springs kept the hot anions from pairing. So fast a quench leaves more disorder than a real glass has, and the composition may really crystallise or unmix.", "cells": 5, "density": {"method": "The volume that VASP's r²SCAN+rVV10 gave after the learned potential's quench.", "known_error": "It was 4% from the measured density (root mean square) in 45 oxide glasses and dense films.", "g_per_cm3": 6.17}, "thermal_conductivity": {"method": "Calculated by the harmonic theory of Allen and Feldman, in r²SCAN+rVV10 without spin, by our plane-wave PAW DFT code. That relaxed each cell's atoms again at its volume, to 0.003 eV/Å, and found its force constants by perturbation theory, at 500 eV and Γ. They were interpolated to 4×4×4 wavevectors, with the long-ranged forces of the Born charges. A mode's diffusivity sums its couplings to the others by the heat flux, and we gave that sum's delta function a Gaussian's standard deviation of 1 to 1.1 meV, which is four spacings of the lower half of the modes. The modes have Bose–Einstein statistics, and the structure is frozen at every temperature. Anharmonicity, the long free paths of sound waves, any electrons' heat and a film's interfaces are left out.", "known_error": "It usually reads low, and it failed its check on films. For about 55 bulk oxide glasses at room temperature, it gave a median 0.8 of the measured value, and 0.65 to 1.1 for eight in ten. About a quarter of those were measured as diffusivities, which we multiplied by our own heat capacities. For 19 oxide and nitride films the median was 0.8 too, but that range was 0.5 to 1.6, and it predicted the changes between one laboratory's films no better than assuming none. In–Zn and In–Ga–Zn oxides read 0.45 to 0.75, and no oxide of Hf or Zr could be checked. Other temperatures are nearly unchecked, and the cold values can be much lower still, as Si₃N₄'s was at 100 K.", "numerical_tests": "In tests on three to fourteen oxide cells each, other k-points, a higher cutoff or HSE06 moved the value at 300 K by under 2%. Twice the atoms moved Al₂O₃'s by 2%, and SiO₂'s by −1 ± 8%. VASP's force constants, with our own sum, agreed within 3% in two cells.", "cautions": ["Some of these results are doubtful; see the notes after them."], "at_300_k_w_per_m_k": 0.765, "its_standard_error_over_the_cells": 0.01, "by_cell_at_300_k_w_per_m_k": {"1": 0.768, "2": 0.78, "3": 0.782, "4": 0.766, "5": 0.728}, "thermal_diffusivity_at_300_k_mm2_per_s": 0.332, "by_temperature_w_per_m_k": {"100 K": 0.366, "150 K": 0.518, "200 K": 0.63, "250 K": 0.709, "300 K": 0.765, "400 K": 0.834, "500 K": 0.872, "600 K": 0.895}, "notes_on_the_results": {"cautions": ["In cell 2, some interpolated modes away from Γ are imaginary, and are left out."]}}, "minimum_thermal_conductivity": {"method": "Cahill and Pohl's formula, for comparison, with the speeds of sound from Voigt's averages of VASP's r²SCAN+rVV10 elastic constants. For those a learned potential proposed how the ions follow a strain.", "known_error": "For about 75 oxides and nitrides, the value at 300 K was a median 1.0 times the measured one, and 0.7 to 1.6 for eight in ten. Such cells' Young's moduli average about a fifth under the measured ones, so the speeds are probably a tenth low.", "longitudinal_and_transverse_speeds_km_per_s": [4.55, 2.39], "at_300_k_w_per_m_k": 0.82, "at_high_temperature_w_per_m_k": 0.89}, "thermodynamics": {"method": "Our harmonic sums over the same r²SCAN+rVV10 modes of our DFT code, at constant volume.", "known_error": "They weren't checked against measurements. They leave out anharmonicity, expansion, the glass transition and the configurational entropy.", "heat_capacity_j_per_g_k": {"100 K": 0.162, "150 K": 0.24, "200 K": 0.299, "250 K": 0.343, "300 K": 0.374, "400 K": 0.413, "500 K": 0.434, "600 K": 0.447}, "vibrational_entropy_at_300_k_j_per_k_and_mole_of_atoms": 21.5, "zero_point_energy_mev_per_atom": 63.9}, "vibrations": {"method": "Our sums over the same harmonic r²SCAN+rVV10 modes and Allen–Feldman diffusivities of our DFT code, with the cells pooled. A participation ratio is 1 where all atoms share a mode's energy equally.", "known_error": "They weren't checked against measurements. In four cells of various glasses, VASP's wavenumbers agreed within about 5 cm⁻¹ (root mean square). So small a cell describes the lowest band poorly, and overstates a localised mode's participation ratio.", "columns": ["per cent of the modes", "their mean diffusivity in mm²/s", "per cent of the conductivity at 300 K", "their mean participation ratio at Γ", "per cent of the infrared intensity at Γ, by the Born charges of every cell"], "by_wavenumber_per_cm": {"0 to 50": [2.9, 0.589, 6.7, 0.15, 0.3], "50 to 100": [9.0, 0.364, 12.6, 0.17, 1.4], "100 to 150": [8.8, 0.362, 12.0, 0.34, 2.8], "150 to 200": [8.9, 0.348, 11.4, 0.39, 4.0], "200 to 250": [8.8, 0.333, 10.3, 0.4, 6.1], "250 to 300": [8.4, 0.328, 9.3, 0.41, 9.5], "300 to 350": [7.7, 0.296, 7.2, 0.4, 10.9], "350 to 400": [7.5, 0.3, 6.7, 0.38, 13.9], "400 to 450": [7.4, 0.3, 6.2, 0.34, 13.7], "450 to 500": [6.8, 0.285, 5.0, 0.33, 10.8], "500 to 550": [6.0, 0.279, 3.9, 0.29, 8.3], "550 to 600": [4.6, 0.304, 3.0, 0.28, 6.7], "600 to 650": [3.6, 0.304, 2.1, 0.29, 3.5], "650 to 700": [3.1, 0.31, 1.6, 0.27, 3.2], "700 to 750": [2.8, 0.271, 1.2, 0.2, 2.0], "750 to 800": [2.3, 0.187, 0.6, 0.12, 1.5], "800 to 850": [0.8, 0.077, 0.1, 0.06, 0.8], "850 to 900": [0.5, 0.042, 0.0, 0.04, 0.4]}}, "dielectric_response": {"method": "Perturbation theory in r²SCAN+rVV10 by our DFT code, on a shifted 2×2×2 mesh, with the ions' part from the harmonic modes at Γ. One soft mode can dominate that part in a cell, so these are medians over every cell.", "known_error": "These weren't themselves checked against measurements. In 356 oxide cells both constants were a median 2% above those of a method in VASP, whose static constant erred by about 25% against measured oxides. That one was 1.6 to 1.8 times too high for five of nine films with much La or Zr, and only 0.4 to 0.6 of the four highest measured constants, those of Nb₂O₅, SrTa₂O₆, LaLuO₃ and a bismuth borate.", "electronic_dielectric_constant": 4.85, "static_dielectric_constant": 26.3, "mean_born_charges_e": {"Bi": 4.24, "O": -2.6, "Ti": 4.6, "Zr": 5.26}}, "notes_on_the_results": {"remarks": ["One melt gave no relaxation. The relaxation stalled."]}, "run_times": ["r²SCAN+rVV10 relaxation, perturbation theory with a field and Allen–Feldman sums in our DFT code, 5 runs (97 to 102 atoms): 512 to 759 s each on 16 vCPUs (AMD EPYC)."]}